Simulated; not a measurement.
{"formula": "BaSr2In6O12", "space_group": "P-6", "property": "electric field gradients and quadrupole couplings", "method": {"name": "r²SCAN", "program": "dft", "known_error": "In our tests on 74 crystals, 83 quadrupole couplings of various elements lay typically 10% from the measured ones, and within 25% four times in five, though small ones can be far off."}, "notes": ["The gradients are for atoms at rest. Vzz is the tensor's principal value of largest size. A coupling is the size of eQVzz/h, for the isotope's tabulated quadrupole moment Q (Stone, IAEA, INDC(NDS)-0833, 2021). A site's number counts its element's sites in the structure's order.", "Spin–orbit coupling is left out, which can move the gradients at and beside In. In our tests it moved some heavy elements' by next to nothing, and Bi's in Bi₂Se₃ by over half.", "The remaining notes are on the crystal's structure and ground state.", "The gap in r²SCAN is typically 20 to 30% too narrow, by our tests."], "structure": {"cell": {"a": 9.996, "c": 3.313}, "sites": [["Ba", "1a", 0, 0, 0], ["Sr", "1c", "1/3", "2/3", 0], ["Sr", "1f", "2/3", "1/3", 0.5], ["In", "3j", 0.0016, 0.3506, 0], ["In", "3k", 0.3494, 0.3487, 0.5], ["O", "3j", 0.115, 0.8035, 0], ["O", "3j", 0.5223, 0.3969, 0], ["O", "3k", 0.1215, 0.52, 0.5], ["O", "3k", 0.2873, 0.104, 0.5]], "relaxed_in": "r²SCAN", "starting_structure": "a calculated one from the Materials Project"}, "values": {"sites": {"Ba": {"Vzz_1e21_V_per_m2": 30.1, "asymmetry": 0.0, "isotope": "137Ba", "quadrupole_coupling_size_MHz": 172, "highest_NQR_line_MHz": 85.8}, "Sr1": {"Vzz_1e21_V_per_m2": -6.13, "asymmetry": 0.0, "isotope": "87Sr", "quadrupole_coupling_size_MHz": 45.2, "highest_NQR_line_MHz": 7.54}, "Sr2": {"Vzz_1e21_V_per_m2": -9.06, "asymmetry": 0.0, "isotope": "87Sr", "quadrupole_coupling_size_MHz": 66.8, "highest_NQR_line_MHz": 11.1}, "In1": {"Vzz_1e21_V_per_m2": 5.03, "asymmetry": 0.48, "Vzz_axis": "at right angles to c", "isotope": "115In", "quadrupole_coupling_size_MHz": 93.8, "highest_NQR_line_MHz": 15.3}, "In2": {"Vzz_1e21_V_per_m2": 5.19, "asymmetry": 0.01, "Vzz_axis": "at right angles to c", "isotope": "115In", "quadrupole_coupling_size_MHz": 96.8, "highest_NQR_line_MHz": 16.1}, "O1": {"Vzz_1e21_V_per_m2": -5.29, "asymmetry": 0.19, "isotope": "17O", "quadrupole_coupling_size_MHz": 3.27, "highest_NQR_line_MHz": 0.975}, "O2": {"Vzz_1e21_V_per_m2": -4.2, "asymmetry": 0.64, "isotope": "17O", "quadrupole_coupling_size_MHz": 2.6, "highest_NQR_line_MHz": 0.731}, "O3": {"Vzz_1e21_V_per_m2": -3.4, "asymmetry": 0.45, "isotope": "17O", "quadrupole_coupling_size_MHz": 2.11, "highest_NQR_line_MHz": 0.609}, "O4": {"Vzz_1e21_V_per_m2": -3.45, "asymmetry": 0.16, "isotope": "17O", "quadrupole_coupling_size_MHz": 2.14, "highest_NQR_line_MHz": 0.638}}}, "ground_state": {"method": "r²SCAN", "program": "dft", "energy_above_hull_meV_per_atom": 18, "magnetic_order": "none"}, "notes_on_the_results": {"notes": ["By Löwdin's projections, In1's p orbital along the axis of Vzz holds 0.39 electrons, and the two across it 0.40 each on average; In2's p orbital along the axis of Vzz holds 0.39 electrons, and the two across it 0.40 each on average. These counts move charge from anions to cations, so they compare only between sites with like neighbours, and to about 0.03 electron. In our tests an imbalance of under 0.2 electron followed the gradient poorly.", "The remaining notes are on the crystal's structure and ground state.", "The crystal's relaxation began in space group P3 with 21 atoms in the primitive cell, and ended within 0.03 Å of the higher symmetry of space group P-6."]}, "run_times": {"this_property": ["r²SCAN single point with electric field gradients (21 atoms, 144 k-points): 14 s on 16 vCPUs (AMD EPYC).", "r²SCAN single point (21 atoms, 144 k-points): 14 s on 16 vCPUs (AMD EPYC).", "Together these used 7.5 vCPU-minutes."]}}